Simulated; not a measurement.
{"formula": "LaRhAl4", "space_group": "Cmcm", "property": "Bader charges", "method": {"name": "r²SCAN, with Bader's analysis of the density", "program": "our DFT code", "known_error": "In our tests on over 100 crystals, our DFT code's and VASP's mean charges of an element differed by 0.01 e in the median, and by about 0.3 e at most, in perchlorates, where our DFT code's match a calculation with all the electrons."}, "notes": ["Sites are numbered by element in the order of the structure's list, and are given only where an element's atoms differ by 0.05 e or more.", "A Bader charge is not an oxidation state: in a salt it's usually smaller, and in an alloy it also counts how the atoms share the space.", "Our own script averages the atoms' charges, and gives any maximum of the density on a bond between two like atoms of a non-metal or metalloid to those atoms.", "Electrons between the atoms, as in an electride, count as an atom's unless the density has a maximum there."], "values": {"mean_charges_e": {"La": 1.26, "Rh": -3.92, "Al": 0.66}, "charges_of_unlike_sites_e": {"Al1": -0.43, "Al2": 0.48, "Al3": 1.31}, "mean_basin_volumes_Å3": {"La": 22.2, "Rh": 33.2, "Al": 15.1}}, "structure": {"cell": {"a": 4.244, "b": 16.27, "c": 6.722}, "sites": [["La", "4c", 0, 0.3851, 0.25], ["Rh", "4c", 0, 0.7232, 0.25], ["Al", "4a", 0, 0, 0], ["Al", "4c", 0, 0.5766, 0.25], ["Al", "8f", 0, 0.1907, 0.0547]], "relaxed_in": "r²SCAN", "starting_structure": "a calculated one from the Alexandria database"}, "ground_state": {"method": "r²SCAN", "program": "our DFT code", "energy_above_hull_meV_per_atom": 52, "magnetic_order": "none"}, "notes_on_the_results": {"notes": ["The remaining notes are on the crystal's structure and ground state.", "Another structure of this formula, one built by analogy with a form of LaCoAl₄, in space group Pmma, lies 30 meV per atom below the crystal."]}, "run_times": {"this_property": ["Our DFT code, r²SCAN single point with Bader charges (12 atoms, 360 k-points): 69 s on 4 vCPUs (Intel Xeon)."]}}